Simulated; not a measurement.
{"formula": "CsAlSi", "space_group": "P4/nmm", "property": "electric field gradients and quadrupole couplings", "method": {"name": "r²SCAN+rVV10", "program": "dft", "known_error": "In our tests on 74 crystals, 83 quadrupole couplings of various elements lay typically 10% from the measured ones, and within 25% four times in five, though small ones can be far off."}, "notes": ["The gradients are for atoms at rest. Vzz is the tensor's principal value of largest size. A coupling is the size of eQVzz/h, for the isotope's tabulated quadrupole moment Q (Stone, IAEA, INDC(NDS)-0833, 2021)."], "caution": "Some of these results are doubtful; see the notes after them.", "structure": {"origin_choice": 2, "cell": {"a": 4.29, "c": 9.125}, "sites": [["Cs", "2c", 0.25, 0.25, 0.3541], ["Al", "2a", 0.75, 0.25, 0], ["Si", "2c", 0.25, 0.25, 0.8412]], "relaxed_in": "r²SCAN+rVV10", "starting_structure": "a calculated one from the Alexandria database"}, "values": {"sites": {"Cs": {"Vzz_1e21_V_per_m2": 1.65, "asymmetry": 0.05, "isotope": "133Cs", "quadrupole_coupling_size_MHz": 0.137, "highest_NQR_line_MHz": 0.029}, "Al": {"Vzz_1e21_V_per_m2": -0.37, "asymmetry": 0.0, "Vzz_axis": "along c", "isotope": "27Al", "quadrupole_coupling_size_MHz": 1.3, "highest_NQR_line_MHz": 0.391}, "Si": {"Vzz_1e21_V_per_m2": -1.53, "asymmetry": 0.03}}}, "ground_state": {"method": "r²SCAN+rVV10", "program": "dft", "energy_above_hull_meV_per_atom": 0, "magnetic_order": "none"}, "notes_on_the_results": {"notes": ["By Löwdin's projections, Al's p orbital along the axis of Vzz holds 0.65 electrons, and the two across it 0.62 each on average. These counts move charge from anions to cations, so they compare only between sites with like neighbours, and to about 0.03 electron. In our tests an imbalance of under 0.2 electron followed the gradient poorly.", "At Cs and Si, a coarser mesh of k-points may change the gradient by up to a quarter, or by 0.04 × 10²¹ V/m² where it is small.", "The remaining notes are on the crystal's structure and ground state.", "The crystal's relaxation moved far from the starting structure.", "The crystal's relaxation began in space group P2_1/m with 6 atoms in the primitive cell, and ended within 0.03 Å of the higher symmetry of space group P4/nmm.", "The crystal's strongest bonds, judged by their lengths, formed layers before its relaxation, and now form a three-dimensional network."]}, "run_times": {"this_property": ["r²SCAN+rVV10 single point with electric field gradients, 2 runs (6 atoms): 6 s (1,100 k-points) and 15 s (2,352 k-points) on 16 vCPUs (Intel Xeon).", "r²SCAN+rVV10 single point (6 atoms, 504 k-points): 19 s on 4 vCPUs (Intel Xeon).", "Together these used 6.9 vCPU-minutes."]}}